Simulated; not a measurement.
{"formula": "Eu2IrGa3", "space_group": "P6_3/mmc", "property": "relaxed structure and formation energy", "method": {"name": "r²SCAN", "program": "dft", "known_error": "On alloys and other crystals with few anions or none in our tests, it missed measured formation enthalpies by 0.05 eV per atom and volumes by 1.5% on average. Its competing phases and elements may have used any of our builds. Put on one zero, their energies agreed within 0.13 meV per atom in nine of ten, but about one magnetic run in fifty ended in another state."}, "notes": ["A learned potential took the relaxation's first steps, and DFT finished it. No distortion of lower symmetry was looked for, except any that an order of spins or orbitals brings, so the crystal may be unstable against one.", "The values with spin–orbit coupling rest on a further run, with no atom moved and the spins started along c. All the others leave it out.", "The hull is built from a list of measured and predicted phases of these elements, in the same method. Most of those were relaxed by a learned potential and then loosely by DFT, which in a few left the potential's cell as it was.", "In our tests the cohesive energies of 22 transition metals missed by 0.4 eV per atom on average, and a compound carries its elements' errors in proportion.", "The states at the Fermi level are averaged over about 0.1 eV.", "Our list of phases has no other structure of this formula, so none was compared.", "r²SCAN puts Eu's filled 4f levels too high, which narrows the gap of a compound of divalent Eu or closes it, and its volume can be 5% too small.", "r²SCAN can choose the wrong magnetic order in a metal."], "caution": "Some of these results are doubtful; see the notes after them.", "structure": {"cell": {"a": 5.634, "c": 8.651}, "sites": [["Eu", "4f", "1/3", "2/3", 0.0526], ["Ir", "2a", 0, 0, 0], ["Ga", "6h", 0.8406, 0.6812, 0.25]], "relaxed_in": "r²SCAN", "before_relaxation": {"source": "a measured one from the Crystallography Open Database", "space_group": "P6_3/mmc", "cell": {"a": 5.679, "c": 8.691}, "sites": [["Eu", "4f", "1/3", "2/3", 0.0524], ["Ir", "2a", 0, 0, 0], ["Ga", "6h", 0.8411, 0.6822, 0.25]]}}, "values": {"formation_energy_eV_per_atom": -0.694, "energy_above_hull_meV_per_atom": 0, "cohesive_energy_eV_per_atom": 4.03, "band_gap_eV": 0.0, "states_at_fermi_level_per_eV_per_atom": 0.81, "unenhanced_sommerfeld_coefficient_mJ_per_K2_per_mol_of_atoms": 1.92, "density_g_per_cm3": 9.85, "volume_Å3_per_atom": 19.82, "magnetic_order": "antiferromagnetic", "kind_of_order_is_decided_in_this_method": false, "net_moment_μB_per_formula_unit": 0.0, "formation_energy_with_spin_orbit_eV_per_atom": -0.702, "band_gap_with_spin_orbit_eV": 0.0, "states_at_fermi_level_with_spin_orbit_per_eV_per_atom": 0.99, "dimensions_of_bonding": 3, "is_polar": false, "nearest_neighbours_Å": {"Ir–Ga": 2.66, "Eu–Ga": 3.12}, "neighbours": {"Eu": "9 Ga (3 at 3.12 and 6 at 3.29 Å), 3 Ir at 3.28 Å and 4 Eu (3 at 3.38 and 1 at 3.41 Å)", "Ir": "6 Ga at 2.66 Å and 6 Eu at 3.28 Å [icosahedron]", "Ga": "2 Ir at 2.66 Å, 4 Ga (2 at 2.69 and 2 at 2.94 Å) and 6 Eu (2 at 3.12 and 4 at 3.29 Å) [icosahedron]"}, "lowest_mixture_of_other_formulas": [{"formula": "Eu3Ir2Ga3", "space_group": "Pnma", "share_of_atoms": 0.485, "formation_energy_eV_per_atom": -0.687, "structure_is_by_analogy": true}, {"formula": "EuGa2", "space_group": "P6/mmm", "share_of_atoms": 0.364, "formation_energy_eV_per_atom": -0.638, "structure_is_from": "the Materials Project"}, {"formula": "Eu2Ir3Ga5", "space_group": "Ibam", "share_of_atoms": 0.151, "formation_energy_eV_per_atom": -0.704, "structure_is_by_analogy": true}], "energy_above_that_mixture_meV_per_atom": -22}, "measured": ["Measured at an unlisted temperature: a = 5.679 Å and c = 8.691 Å (Sichevych et al., Zeitschrift für Kristallographie - New Crystal Structures 221, 263, 2006; COD 8102952). The relaxed volume is 2.0% smaller. In the measured cell, the relaxed fractional coordinates put every atom within 0.01 Å of its measured place.", "Measured: band gap 0 eV (metallic, no gap).", "Measured: volume 20.23 Å³/atom (293 K, diffraction)."], "notes_on_the_results": {"notes": ["The formation energy is relative to distorted bcc Eu (antiferromagnetic in r²SCAN), fcc Ir and α-Ga.", "The relaxed crystal is itself among the listed phases, one from the Materials Project, and the Materials Project or the COD lists a sample in its space group.", "The magnetic order is undecided, since the lowest states are too close to rank with confidence.", "Spin–orbit coupling's change in the states at the Fermi level is so large that it may come from a sharp peak in the density of states, and is then unreliable."]}, "run_times": {"relaxation_and_ground_state": ["r²SCAN single point, 6 runs (12 atoms, spin-polarised): from 15 s (48 k-points) to 37 s (245 k-points, light settings) on 4 vCPUs (AMD EPYC), summing to 2.9 min.", "r²SCAN single point, 12 runs (spin-polarised): from 10 s (12 atoms, 245 k-points, light settings) to 93 s (24 atoms, 300 k-points) on 16 vCPUs (AMD EPYC), summing to 6.9 min.", "r²SCAN relaxation, 2 runs (spin-polarised, 5 steps): 19 s (12 atoms, 245 k-points) and 98 s (24 atoms, 300 k-points) on 16 vCPUs (AMD EPYC).", "r²SCAN single point with band energies (24 atoms, 300 k-points, bands at 120 k-points, spin-polarised): 2.5 min on 16 vCPUs (AMD EPYC).", "r²SCAN single point with density of states (24 atoms, 54 k-points, 432-point k-mesh for the density of states, spin-polarised): 76 s on 16 vCPUs (AMD EPYC).", "r²SCAN+SOC single point with density of states (24 atoms, 54 k-points, 432-point k-mesh for the density of states): 40 min on 16 vCPUs (AMD EPYC).", "Together these used 14 vCPU-hours."]}}